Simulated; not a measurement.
{"formula": "Ca2In5Sn5", "space_group": "P-1", "property": "optical response and colour of a metal", "method": {"name": "r²SCAN", "program": "dft", "known_error": "In our tests on 21 metals, its reflectance near 633 nm missed the measured one by 4 percentage points in the median, but by 19 to 28 in copper, TiN and AuAl₂, and in an earlier test by 38 in VN."}, "notes": ["The spectrum is that of independent particles, without local fields or spin–orbit coupling. The free electrons' damping isn't calculated, but taken as 0.1 eV. The transitions between bands are smeared by 0.1 eV, and their lifetimes, which would smooth peaks and dips, are left out.", "A reflectance is a flat surface's at normal incidence, and the colour is that of its mirror reflection in daylight. They and ε are means over polarisations. The film is free-standing and has that mean ε, and the sunlight is AM1.5G. The sphere is far smaller than the wavelength, and a value for a range is a mean over photon energy.", "The lowest plasmon is taken as the first energy at which ε₁ rises through zero with an ε₂ under 2, or under 5 if that zero is sharp. The strongest peak of energy loss can lie far higher. Over 8 eV ε₁ often grazes zero, so the plasmon can be many eV wide, and another zero could have counted. Its energy hasn't been tested against measurement.", "The remaining notes are on the crystal's structure and ground state.", "The crystal's structure is within 0.1 Å of space group C2/m.", "r²SCAN puts grey tin, the reference for Sn, about 0.1 eV per atom too far below white tin, the metal (against the real difference in Mehl et al., arXiv:2010.07168). So a metal's formation energy can be about 0.1 eV too high for each Sn atom, as our fit to measured intermetallics also finds, with a wide scatter. That changes its energy above the hull only where elemental Sn is a competing phase."], "caution": "The crystal's structure or ground state is in some doubt; see the notes after the results.", "structure": {"cell": {"a": 4.465, "b": 6.962, "c": 11.749, "alpha": 73.63, "beta": 79.12, "gamma": 71.56}, "sites": [["Ca", "2i", 0.0616, 0.621, 0.2559], ["In", "1a", 0, 0, 0], ["In", "2i", 0.1635, 0.172, 0.4998], ["In", "2i", 0.2621, 0.7744, 0.7019], ["Sn", "1h", 0.5, 0.5, 0.5], ["Sn", "2i", 0.3294, 0.3717, 0.9685], ["Sn", "2i", 0.3883, 1.0267, 0.1943]], "relaxed_in": "r²SCAN", "starting_structure": "a calculated one from the Alexandria database"}, "values": {"unscreened_plasma_energy_of_free_electrons_eV": 4.9, "least_unscreened_plasma_energy_over_polarisations_eV": 4.13, "polarisation_of_plasmon_and_onset": "in the direction in which the crystal conducts best", "lowest_plasmon_eV": 12.17, "interband_onset_eV": null, "reflectance_percent": {"450 nm": 74, "550 nm": 76, "633 nm": 76, "650 nm": 76}, "permittivity_at_633_nm": {"ε1": -22, "ε2": 23}, "interband_ε2": {"0.5 eV": 171, "0.75 eV": 96, "1 eV": 58, "1.25 eV": 42, "1.5 eV": 35, "2 eV": 22, "3 eV": 9.8, "5 eV": 3.7}, "plasmonic_quality_−ε1/ε2_at_633_nm": 0.95, "colour_CIELAB": {"L*": 90, "a*": -1, "b*": 1, "C*": 1}, "sunlight_absorbed_by_an_opaque_piece_percent": 22, "daylight_through_a_10_nm_film_percent": 18, "width_of_hyperbolic_range_eV": 0.0, "absorption_of_a_small_sphere_in_water_um2_per_um3": {"400 to 700 nm": 10, "700 to 1350 nm": 2.6}, "mean_interband_ε2_from_800_to_2500_nm": 72}, "ground_state": {"method": "r²SCAN", "program": "dft", "energy_above_hull_meV_per_atom": 82, "magnetic_order": "none"}, "notes_on_the_results": {"notes": ["The free electrons' plasma energy is 4.90 eV (5.3 at 5° from a, 5.2 at 43° from c and 4.1 at 51° from c). The plasmon is given for light polarised in the direction in which the crystal conducts best. With the transitions between bands, the lowest plasmon lies at 12.17 eV, where that polarisation's ε₁ rises through zero and ε₂, with the free electrons' part, is 0.17.", "For light polarised in the direction in which the crystal conducts best, the ε₂ of the transitions between bands is already over 1 at 0.3 eV, the lowest energy that is looked at, so no onset is given. A clear window, in which it stays under 1 just above the plasmon, is looked for only where the plasmon lies under 5 eV.", "At 633 nm, by axis, ε is −30 + 19i at 38° from b, −24 + 28i along a and −13 + 23i at 48° from c. Depending on the polarisation, the reflectance runs from 68 to 83%, a contrast of 15 points.", "The absorption of a small sphere of it in water has no strong, clear peak between 0.5 and 5 eV, but rises to 111 μm² per μm³ by 5 eV. The sphere's plasmon needs ε₁ near −3.5 and a small ε₂.", "The remaining notes are on the crystal's structure and ground state.", "The crystal's relaxation moved far from the starting structure."]}, "run_times": {"this_property": ["r²SCAN single point with independent-particle optics (12 atoms, 216 k-points, 108-point k-mesh for the optics, 180 bands, k·p interpolation between the k-points): 1.7 min on 16 vCPUs (Intel Xeon)."]}}